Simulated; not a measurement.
{"formula": "Tl2B2Se7", "space_group": "C2/c", "property": "effective masses", "method": {"name": "r²SCAN+rVV10 without spin–orbit coupling or phonons, as the bare bands' conductivity masses, averaged over each edge's carriers at 300 K", "program": "The DFT code and BoltzTraP2 26.3.1", "known_error": "In our tests against HSE06 with spin–orbit coupling, r²SCAN's mean masses were 8% off for the electrons of 12 semiconductors and 13% off for the holes of nine, which were mostly too light."}, "notes": ["A carrier's mass is the harmonic mean over directions.", "The distance to the next band is the least at one k-point, among the states within 0.1 eV of the edge.", "Spin–orbit coupling on its heavy atoms can change the masses markedly.", "Coordinates of k are in the reciprocal axes of the conventional cell.", "The remaining notes are on the crystal's structure and ground state.", "The gap in r²SCAN+rVV10 is typically 20 to 30% too narrow, by our tests."], "caution": "Some of these results are doubtful; see the notes after them.", "structure": {"cell": {"a": 15.244, "b": 7.081, "c": 11.913, "beta": 119.24}, "sites": [["Tl", "8f", 0.1064, 0.2257, 0.0276], ["B", "8f", 0.1163, 0.2778, 0.3497], ["Se", "4e", 0, 0.4657, 0.25], ["Se", "8f", 0.0839, 0.0143, 0.2685], ["Se", "8f", 0.1283, 0.301, 0.5275], ["Se", "8f", 0.2316, 0.3891, 0.3301]], "relaxed_in": "r²SCAN+rVV10", "starting_structure": "a measured one from the Crystallography Open Database"}, "values": {"electron_mass_mₑ": 0.83, "electron_masses_by_direction_mₑ": {"at 3° from [101]": 0.31, "at 13° from [10−1]": 4.2, "along b": 7.4}, "electron_density_of_states_mass_mₑ": 3.8, "effective_density_of_conduction_states_at_300_K_per_cm3": 1.9e+20, "conduction_bottom_at": "Γ", "distance_to_the_next_conduction_band_eV": 0.07, "hole_mass_mₑ": 0.99, "hole_masses_by_direction_mₑ": {"at 3° from [10−1]": 0.6, "along b": 1.0, "at 19° from [101]": 2.6}, "hole_density_of_states_mass_mₑ": 1.9, "effective_density_of_valence_states_at_300_K_per_cm3": 6.5e+19, "valence_top_at": "near k = (0.33, 0, 0.33)", "distance_to_the_next_valence_band_eV": 0.05}, "ground_state": {"method": "r²SCAN+rVV10", "program": "dft", "energy_above_hull_meV_per_atom": 0, "magnetic_order": "none"}, "notes_on_the_results": {"notes": ["With spin–orbit coupling the conduction bottom is at a point near k = (0, 0.17, 0), so the electrons' masses may differ from these."]}, "run_times": {"this_property": ["r²SCAN+rVV10 single point with band energies, 7 runs (22 atoms, 24 k-points): from 9 s (bands at 2 k-points) to 76 s (bands at 320 k-points) on 16 vCPUs (AMD EPYC), summing to 4.9 min.", "BoltzTraP2, band interpolation and Boltzmann transport (22 atoms, 7 bands, 744 irreducible k-points): 27 s on 4 vCPUs (AMD EPYC).", "Together these used 80 vCPU-minutes."]}}